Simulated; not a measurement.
{"formula": "Ba3Mg2Cu2Sb4", "space_group": "P-3m1", "property": "Seebeck coefficient against doping and temperature", "of": {"carriers": "holes"}, "method": {"name": "Boltzmann equation at a constant relaxation time, on HSE06's bands with spin–orbit coupling, as our own script fitted them to its levels and r²SCAN's", "program": "The DFT code and BoltzTraP2 26.3.1", "known_error": "In our tests on 16 doped crystals with gaps under 1 eV in r²SCAN, it missed 66 measured coefficients by 20 μV/K in the median, and nine in ten by under 70. Our checks add no k-points between the lines that a note describes, so a value can occasionally be off by several times what they show, above all where many bands cross near an edge, as in a supercell."}, "notes": ["The undoped values hang on the gap, and the coefficient above all on the assumption that electrons and holes have the same relaxation time. At 300 K they hold only for a perfect crystal, since a real one's defects can outnumber so few carriers.", "Each mass is that of one parabolic band with as many holes and the same conductivity or Seebeck coefficient. Those are of the holes alone, and count the undoped crystal's own among them.", "While one sign of carrier conducts, the coefficient depends on how the relaxation time changes with energy, and not on its length. The second set of values has scattering in proportion to the density of states, which in doped crystals missed measurements by more, nearly always falling short, and sometimes had the wrong sign.", "Doping only moves the Fermi level in the static crystal's bands, which is crude at 10²¹ per cm³. Phonon drag and polarons are left out, and whether the crystal can be so doped or so heated isn't calculated.", "The remaining notes are on the crystal's structure and ground state.", "With spin–orbit coupling a gap in r²SCAN+rVV10 is usually too narrow, so it needn't be nearer the real one than the gap without."], "caution": "Some of these results are doubtful; see the notes after them.", "values": {"net_doping_per_cm3": [1e+18, 1e+19, 1e+20, 1e+21], "seebeck_coefficient_microvolt_per_K": {"300 K": [309, 136, 34, null], "600 K": [380, 207, 80, null], "900 K": [161, 245, 123, null]}, "seebeck_coefficient_with_scattering_by_density_of_states_microvolt_per_K": {"300 K": [248, 92, -8, null], "600 K": [339, 157, 14, null], "900 K": [295, 198, 42, null]}, "seebeck_coefficient_by_axis_microvolt_per_K": {"a": {"300 K": [311, 138, 34, null], "600 K": [382, 208, 80, null], "900 K": [166, 246, 123, null]}, "c": {"300 K": [267, 85, 51, null], "600 K": [316, 166, 84, null], "900 K": [-10, 194, 121, null]}}, "conductivity_over_relaxation_time_1e18_per_ohm_m_s": {"300 K": [0.15, 1.3, 7.3, null], "600 K": [0.12, 1.1, 7.4, null], "900 K": [0.35, 1.0, 7.3, null]}, "conductivity_over_relaxation_time_by_axis_1e18_per_ohm_m_s": {"a": {"300 K": [0.21, 1.9, 11, null], "600 K": [0.18, 1.6, 11, null], "900 K": [0.51, 1.5, 11, null]}, "c": {"300 K": [0.018, 0.12, 0.41, null], "600 K": [0.011, 0.084, 0.41, null], "900 K": [0.031, 0.069, 0.41, null]}}, "undoped_seebeck_coefficient_microvolt_per_K": {"300 K": 490, "600 K": 192, "900 K": 98}, "undoped_seebeck_coefficient_with_scattering_by_density_of_states_microvolt_per_K": {"300 K": 930, "600 K": 466, "900 K": 307}, "undoped_seebeck_coefficient_by_axis_microvolt_per_K": {"a": {"300 K": 518, "600 K": 203, "900 K": 104}, "c": {"300 K": 24, "600 K": -69, "900 K": -90}}, "undoped_conductivity_over_relaxation_time_1e18_per_ohm_m_s": {"300 K": 4.9e-05, "600 K": 0.031, "900 K": 0.32}, "undoped_conductivity_over_relaxation_time_by_axis_1e18_per_ohm_m_s": {"a": {"300 K": 6.9e-05, "600 K": 0.044, "900 K": 0.46}, "c": {"300 K": 8.4e-06, "600 K": 0.0036, "900 K": 0.03}}, "undoped_carriers_of_each_sign_per_cm3": {"300 K": 250000000000000.0, "600 K": 1.9e+17, "900 K": 2.3e+18}, "fermi_level_below_the_valence_band_top_eV": {"300 K": [-0.03, 0.05, 0.26, null], "600 K": [-0.11, 0.02, 0.25, null], "900 K": [-0.15, -0.04, 0.22, null]}, "conductivity_mass_in_electron_masses": {"300 K": [0.19, 0.21, 0.39, null], "600 K": [0.24, 0.25, 0.38, null], "900 K": [0.29, 0.3, 0.39, null]}, "seebeck_mass_in_electron_masses": {"300 K": [0.24, 0.25, 0.24, null], "600 K": [0.24, 0.24, 0.3, null], "900 K": [0.26, 0.26, 0.33, null]}, "highest_power_factor_over_relaxation_time_1e10_W_per_m_K2_s": {"300 K": 2.6, "600 K": 7.9, "900 K": 15}, "doping_at_that_power_factor_per_cm3": {"300 K": 2e+20, "600 K": 3e+20, "900 K": 3e+20}, "seebeck_coefficient_at_that_power_factor_microvolt_per_K": {"300 K": 41, "600 K": 68, "900 K": 89}, "with_a_coefficient_of_at_least_100_microvolt_per_K": {"highest_power_factor_over_relaxation_time_1e10_W_per_m_K2_s": {"300 K": 2.4, "600 K": 5.1, "900 K": 14}, "doping_at_that_power_factor_per_cm3": {"300 K": 9e+18, "600 K": 2e+19, "900 K": 2e+20}, "seebeck_coefficient_at_that_power_factor_microvolt_per_K": {"300 K": 146, "600 K": 164, "900 K": 100}}, "gap_of_these_bands_eV": 0.56}, "structure": {"cell": {"a": 4.66, "c": 17.629}, "sites": [["Ba", "1a", 0, 0, 0], ["Ba", "2c", 0, 0, 0.2658], ["Mg", "2d", "1/3", "2/3", 0.4435], ["Cu", "2d", "1/3", "2/3", 0.8667], ["Sb", "2d", "1/3", "2/3", 0.1328], ["Sb", "2d", "1/3", "2/3", 0.6082]], "relaxed_in": "r²SCAN+rVV10", "starting_structure": "a calculated one, made by putting other elements into a structure from the Materials Project or the Crystallography Open Database and relaxing it with the learned potential PET-OMat"}, "ground_state": {"method": "r²SCAN+rVV10", "program": "dft", "energy_above_hull_meV_per_atom": 8, "magnetic_order": "none"}, "notes_on_the_results": {"notes": ["The bands are r²SCAN's, corrected by a fit to HSE06's own levels at 34 k-points. Near the edges the fit misses a point that is left out of it by about 5 meV, on average.", "The bands have a gap of 0.56 eV, against a gap of 0.28 eV in r²SCAN with spin–orbit coupling. HSE06 was made self-consistent on a thin k-mesh, which can widen a narrow gap by about 0.05 eV.", "The sums count the calculated bands' states within 1.2 eV of the band edges, with BoltzTraP2's limit on the Fermi function's argument (fd._FD_XMAX) set to 60. For the second set, our script finds the mean squared velocity at each energy in bins of 0.005 meV, on up to eight randomly shifted k-meshes.", "BoltzTraP2 interpolated the bands from 1,076 k-points that symmetry leaves distinct, and misses further points near the edges by about 1 meV. The crystal's lattice planes lie up to 17.6 Å apart, so each k-point near a band edge was put on a line of 16 across the zone, at right angles to those planes. As a check, the sums were repeated with lines of half as many, and with a Fourier series that is smoother from one line to the next, each time with other random shifts. That changes the given tables of Seebeck coefficients and conductivities by 5% or less, with a coefficient's size taken as at least 86 μV/K and at most 500.", "The undoped crystal's own electrons and holes change the coefficient by 10 μV/K or more up to 10¹⁸ per cm³ at 600 K and up to 10¹⁹ at 900 K, and the second set's often at heavier doping and lower temperature too. Those values hang on the gap, and on giving electrons and holes the same relaxation time.", "A null Seebeck coefficient at one doping is where the Fermi level would lie over 0.5 eV beyond the gap, which wasn't calculated.", "The values without an axis are for grains of all orientations side by side. It can conduct under 5% as well along c as it does at best, so the coefficient there is of little use, and a few carriers of the other sign can set it.", "The highest power factor is sought among the dopings of 10¹⁷ to 10²¹ per cm³ that give the coefficient the carriers' own sign, and leave the Fermi level within 0.5 eV of the gap. At 300, 600 and 900 K its coefficient is under 100 μV/K in size, so the carriers' own conduction of heat would leave a poor thermoelectric.", "The remaining notes are on the crystal's structure and ground state.", "In r²SCAN+rVV10, a gap as narrow as this crystal's is often half the real one, or less."]}, "run_times": {"this_property": ["r²SCAN single point, 2 runs (11 atoms): 7 s (36 k-points) and 17 s (144 k-points) on 4 vCPUs (AMD EPYC).", "r²SCAN single point with band energies (11 atoms, 98 k-points, bands at 73 k-points): 12 s on 16 vCPUs (AMD EPYC).", "r²SCAN single point with band energies (11 atoms, 98 k-points, bands at 30 k-points): 20 s on 4 vCPUs (AMD EPYC).", "r²SCAN+SOC single point with band energies, 7 runs (11 atoms, 98 k-points): from 19 s (bands at 8 k-points) to 74 s (bands at 94 k-points) on 16 vCPUs (Intel Xeon), summing to 4.4 min.", "Gaussian-process model of a hybrid's correction to the bands, 3 runs: 1 to 2 s each on 4 vCPUs (AMD EPYC), summing to 4 s.", "HSE06+SOC single point with band energies, 3 runs (11 atoms, 16 k-points, light settings): from 2.0 min (bands at 9 k-points) to 3.4 min (bands at 12 k-points) on 32 vCPUs (Intel Xeon), summing to 8.3 min.", "r²SCAN+SOC single point with band energies, 9 runs (11 atoms, 98 k-points): from 43 s to 4.5 min (both of those: bands at 101 k-points) on 16 vCPUs (Intel Xeon), summing to 18 min.", "BoltzTraP2, band interpolation and Boltzmann transport, 3 runs (11 atoms, 9 bands): from 19 s (544 irreducible k-points) to 39 s (1,076 irreducible k-points) on 4 vCPUs (AMD EPYC), summing to 86 s.", "Together these used 11 vCPU-hours."]}}